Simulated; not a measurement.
{"formula": "Co2Ni7", "space_group": "P-31m", "property": "surface energy and work function", "of": {"face": "(1 0 -1 0)", "termination": "half a plane of Ni, with CoNi2 at 1.23 Å beneath it as cut"}, "method": {"name": "r²SCAN on a slab", "program": "dft", "known_error": "In our r²SCAN tests on four faces of Fe and Ni, work functions were 0.25 to 1.0 eV too low, and Fe's mean surface energy matched measurement; other magnets' are untested."}, "notes": ["The slab was started in the crystal's magnetic order, and no other was tried at the face.", "The surface stress is rough: in our test on one face of a metal, it went from 0.8 to 1.9 N/m with the mesh and the thickness.", "The moments are sizes, for each element's outermost atoms, however deep those lie. Each is within a sphere whose radius is about 0.4 of its atom's shortest bond, so a change in that bond at the face changes the value by that alone.", "The cut leaves half of one plane on each side, and a face that ends in a whole plane can have very different values.", "The cut breaks 46.6 Ni–Ni (2.45 to 2.48 Å), 19.4 Co–Ni (2.46 Å) and 3.9 Co–Co (2.46 Å) bonds per nm², for the two new faces together.", "The slab is bare and stoichiometric. A learned potential (PET-OMat) chose its cut and starting positions, from which r²SCAN relaxed it. A reconstruction may have been missed, and no other thickness was tried.", "The remaining notes are on the crystal's structure and ground state.", "r²SCAN puts the magnetic metals Cr, Fe and Co too low in energy beside many of their compounds, so one that has been made can seem unstable, most of all where that element is among its competing phases.", "r²SCAN can give a metal moments that are too large, or that the real one lacks, and can choose the wrong order."], "values": {"surface_energy_J_per_m2": 2.59, "work_function_eV": 4.52, "tensile_surface_stress_averaged_over_directions_N_per_m": 2.0, "outer_atoms_move_out_from_slab_middle_A": {"Ni": -0.12}, "moment_within_spheres_of_topmost_atoms_μB": {"Ni": 0.87, "Co": 2.06}, "their_moment_within_spheres_in_the_crystal_μB": {"Ni": 0.79, "Co": 1.99}}, "structure": {"cell": {"a": 4.256, "c": 6.049}, "sites": [["Co", "2c", "1/3", "2/3", 0], ["Ni", "1a", 0, 0, 0], ["Ni", "6k", 0.3355, 0, 0.3322]], "relaxed_in": "r²SCAN", "starting_structure": "a calculated one from the Alexandria database", "slab": {"atoms": 54, "thickness_A": 11.1, "surface_cell": {"a": 7.4, "b": 7.4, "gamma": 70.3}}}, "ground_state": {"method": "r²SCAN", "program": "dft", "energy_above_hull_meV_per_atom": 13, "magnetic_order": "ferromagnetic"}, "notes_on_the_results": {"notes": ["Another cut of this face gives 2.56 J/m², as the mean of its two sides."]}, "run_times": {"this_property": ["The learned potential PET-OMat, first guess at the structure, which DFT may not use (9 atoms): 9 s on 4 vCPUs (AMD EPYC).", "The learned potential PET-OMat, screening and relaxations of candidate slabs, 3 runs (at most 96 atoms): from 45 s (1 face) to 91 s (13 faces) on 16 vCPUs, summing to 3.5 min.", "r²SCAN relaxation in a fixed cell, 5 runs (spin-polarised, cell with vacuum): from 15 s (18 atoms, 81 k-points, 4 steps) to 6.3 min (54 atoms, 25 k-points, 6 steps) on 16 vCPUs (AMD EPYC), summing to 17 min.", "r²SCAN single point, 8 runs (spin-polarised): from 36 s (18 atoms, 169 k-points, cell with vacuum) to 7.3 min (54 atoms, 64 k-points, cell with vacuum) on 16 vCPUs, summing to 26 min.", "r²SCAN single point, 2 runs (9 atoms, spin-polarised): 55 s (1,859 k-points) and 10 min (2,184 k-points) on 4 vCPUs (Intel Xeon).", "Together these used 13 vCPU-hours.", "These runs were for 5 cuts of its faces together."]}}